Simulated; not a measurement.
{"formula": "YAgS2", "space_group": "Imma", "property": "refractive index and optical absorption", "method": {"name": "r²SCAN by independent particles, moved to HSE06's gap, without excitons, local fields, phonons or spin–orbit coupling", "program": "dft", "known_error": "In our tests on 54 crystals with direct gaps over 1.2 eV, it missed the refractive index measured below the gap by 3% on average, while Abbe numbers were about a quarter too high, and absorption near the edge was often only half the measured."}, "notes": ["The onsets share the error of HSE06's gap. In our tests on 80 compounds of Cu or Ag, HSE06 missed the measured gap by 0.35 eV on average, and was usually too narrow.", "The remaining notes are on the crystal's structure and ground state.", "r²SCAN puts Cu's and Ag's filled d levels too high, so such a compound's gap is typically 0.6 to 1.1 eV too narrow, and can close."], "caution": "Some of these results are doubtful; see the notes after them.", "values": {"refractive_index_at_long_wavelengths": 2.54, "electronic_permittivity": 6.46, "refractive_index_at_589_nm": 2.72, "refractive_index_at_589_nm_by_polarisation": {"along a": 2.73, "along b": 2.79, "along c": 2.62}, "birefringence_at_long_wavelengths": 0.138, "birefringence_at_589_nm": 0.178, "abbe_number": null, "onset_of_direct_absorption_at_1_per_μm_eV": 3.26, "onset_above_band_gap_eV": 1.47, "onset_of_direct_absorption_at_10_per_μm_eV": 3.51, "direct_absorption_at_589_nm_per_μm": 0, "efficiency_of_an_ideal_solar_cell_0.5_μm_thick_by_direct_absorption_percent": 1.2}, "structure": {"cell": {"a": 5.418, "b": 5.436, "c": 11.997}, "sites": [["Ag", "4e", 0, 0.25, 0.1549], ["Y", "4e", 0, 0.25, 0.6254], ["S", "4e", 0, 0.25, 0.396], ["S", "4e", 0, 0.25, 0.853]], "relaxed_in": "r²SCAN", "starting_structure": "a calculated one from the Alexandria database"}, "ground_state": {"method": "r²SCAN", "program": "dft", "energy_above_hull_meV_per_atom": 24, "magnetic_order": "none"}, "notes_on_the_results": {"notes": ["Every transition is moved up by 0.60 eV, which makes the least direct gap 3.19 eV, as in HSE06. The band gap in HSE06 is 1.79 eV, and without phonons nothing is absorbed between the two.", "The transition across r²SCAN's least direct gap, at Γ, is allowed: its Kane energy 2|p|²/m is 2.60 eV, as a mean over polarisations (0.00 along a, 0.00 along b and 7.8 along c).", "Some polarisation reaches 1 per μm at 3.19 eV, and at 3.42 eV all of them do, a spread of 0.22 eV. By axis, it is first reached at 3.40 eV along a, 3.42 eV along b and 3.19 eV along c.", "Up to 10 eV, the mean ε₂, smoothed by 0.1 eV, has peaks of 9.6 at 4.3 eV and 8.8 at 6.3 eV.", "The mean index rises by 0.1547 from 656 to 486 nm, for an Abbe number of 11.1, which doesn't count, since with phonons the crystal would absorb some of that light across its indirect gap.", "Sunlight (AM1.5G) offers 20.0 mA/cm² above the band gap of 1.79 eV, of which a film 500 nm thick on a mirror, with no reflection at its front, absorbs 0.9 by direct transitions. With only the radiative loss of a perfect absorber with that gap, a film's efficiency would be 1.2%. With so indirect a gap a real film also absorbs with a phonon's help, as silicon does, and could be far more efficient.", "The remaining notes are on the crystal's structure and ground state.", "The crystal lies 24 meV per atom above another structure of this formula, one built by analogy with a form of YCuS₂, in space group Pnma."]}, "run_times": {"this_property": ["HSE06 single point with band energies (8 atoms, 75 k-points, bands at 4 k-points): 26 s on 16 vCPUs (Intel Xeon).", "r²SCAN single point with independent-particle optics (8 atoms, 96 k-points, 48-point k-mesh for the optics, 86 bands, k·p interpolation between the k-points): 45 s on 4 vCPUs (Intel Xeon).", "r²SCAN single point with independent-particle optics (8 atoms, 96 k-points, 1 k-point for the optics, 26 empty bands): 11 s on 4 vCPUs (Intel Xeon).", "Together these used 11 vCPU-minutes."]}}